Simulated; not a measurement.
{"formula": "Sm3RuO7", "space_group": "Amm2", "property": "relaxed structure and formation energy", "method": {"name": "r²SCAN", "program": "our DFT code", "known_error": "On compounds of trivalent lanthanides with 4f in the core in our tests, it missed measured volumes by 1.5% and five formation enthalpies by 0.1 eV per atom on average. Its competing phases and elements may have used any of our builds. Put on one zero, their energies agreed within 0.13 meV per atom in nine of ten, but about one magnetic run in fifty ended in another state."}, "notes": ["A learned potential took the relaxation's first steps, and DFT finished it. No distortion of lower symmetry was looked for, except any that an order of spins or orbitals brings, so the crystal may be unstable against one.", "The hull is built from a list of measured and predicted phases of these elements, in the same method. Most of those were relaxed by a learned potential and then loosely by DFT, which in a few left the potential's cell as it was.", "A label such as Sm1 counts that element's sites, in the structure's order.", "The formation energy is relative to rhombohedral Sm, hcp Ru and O₂ molecules.", "Sm is calculated as trivalent, with its 4f electrons held in the core, so their moment and levels are left out. Its PAW file is pslibrary's, regenerated with an added f projector that was set by agreement with VASP.", "Holding 4f in the core leaves false steps in formation energy from one lanthanide to the next. In our tests against measurement, and relative to La₂O₃, the sesquioxides in plain r²SCAN are bound too weakly by 0.4 eV for each Pr, 0.25 for Nd and 0.1 for Sm, and too strongly by up to 0.1 for Tb to Er and 0.2 for Tm. Gd's and Lu's, with 4f in the valence, are 0.15 and 0.2 too weak on that scale. The steps are smaller in alloys. The energy above the hull mostly cancels these steps. A frozen 4f shell overstates the lanthanides' contraction. In our r²SCAN tests against measured cells, insulators' volumes were typically 2% too large with Pr or Nd and 1 to 2% too small with Dy to Tm, against 0.5% too large with Y, La or Lu. Sm's empty 4f level may really lie below the conduction band, and narrow the gap.", "Its gap is called direct or indirect in the zone of the magnetic cell, which is twice as large as the crystal's primitive cell and folds its bands.", "The calculation leaves out spin–orbit coupling, which is strong on Ru, and can change or remove the moments, and with them the order and any gap.", "r²SCAN can choose the wrong magnetic order, or give one to a crystal that really has none."], "caution": "Some of these results are doubtful; see the notes after them.", "structure": {"cell": {"a": 7.431, "b": 10.722, "c": 7.449}, "sites": [["Sm", "4c", 0.2475, 0, 0], ["Sm", "4d", 0, 0.2196, 0.3357], ["Sm", "4e", 0.5, 0.2268, 0.7306], ["Ru", "4c", 0.2515, 0, 0.537], ["O", "2a", 0, 0, 0.4583], ["O", "2b", 0.5, 0, 0.6264], ["O", "4d", 0, 0.1336, 0.0583], ["O", "4e", 0.5, 0.1312, 0.0069], ["O", "8f", 0.2117, 0.126, 0.7279], ["O", "8f", 0.2927, 0.1287, 0.3638]], "relaxed_in": "r²SCAN", "before_relaxation": {"source": "a measured one from the Crystallography Open Database", "space_group": "Cmcm", "cell": {"a": 10.749, "b": 7.313, "c": 7.439}, "sites": [["Sm", "4a", 0, 0, 0], ["Sm", "8g", 0.2233, 0.3057, 0.25], ["Ru", "4b", 0, 0.5, 0], ["O", "4c", 0, 0.416, 0.25], ["O", "8g", 0.1309, 0.0275, 0.25], ["O", "16h", 0.1266, 0.3149, 0.5402]]}}, "values": {"formation_energy_eV_per_atom": -2.983, "energy_above_hull_meV_per_atom": 0, "band_gap_eV": 1.26, "gap_is_direct": false, "least_direct_gap_eV": 1.32, "density_g_per_cm3": 7.43, "volume_Å3_per_atom": 13.49, "magnetic_order_without_4f_moments": "antiferromagnetic", "kind_of_order_is_decided_in_this_method": true, "net_moment_without_4f_moments_μB_per_formula_unit": 0.0, "dimensions_of_bonding": 3, "is_polar": true, "nearest_neighbours_Å": {"Ru–O": 1.91, "Sm–O": 2.26}, "neighbours": {"Sm1": "8 O (6 at 2.35 to 2.45 and 2 at 3.06 Å) [1 more O at 3.36 Å]", "Sm2 and Sm3": "7 O at 2.26 to 2.55 Å [distorted SmO₇ pentagonal bipyramid; more O from 3.31 Å]", "Ru": "6 O (2 at 1.91, 2 at 1.96 and 2 at 1.98 Å) [RuO₆ octahedron, angles 84 to 94°]", "O1 and O2": "2 Ru at 1.96 Å (140 to 145° apart) and 2 Sm at 2.52 to 2.55 Å", "O3 and O4": "4 Sm at 2.26 to 2.37 Å", "O5": "1 Ru at 1.98 Å and 3 Sm (1 at 2.40, 1 at 2.42 and 1 at 2.45 Å)", "O6": "1 Ru at 1.91 Å and 3 Sm (1 at 2.39, 1 at 2.40 and 1 at 3.06 Å)"}, "shortest_distances_of_other_pairs_Å": {"Sm–Ru": 3.36, "Sm–Sm": 3.67, "Ru–Ru": 3.69}, "lowest_mixture_of_other_formulas": [{"formula": "Sm5Ru2O12", "space_group": "C2/m", "share_of_atoms": 0.864, "formation_energy_eV_per_atom": -2.948, "structure_is_by_analogy": true}, {"formula": "Sm2O2(O2)", "space_group": "C2/m", "share_of_atoms": 0.136, "formation_energy_eV_per_atom": -3.156, "structure_is_by_analogy": true}], "energy_above_that_mixture_meV_per_atom": -7}, "measured": ["The calculation began from the structure of COD 4311252 (Gemmill et al., Inorganic Chemistry, 2004, doi:10.1021/ic049700l).", "Measured on Sm3RuO7 (Cmcm): volume 13.29 Å³/atom (220 K, diffraction)."], "notes_on_the_results": {"notes": ["The crystal's relaxation began in space group Cmcm with 22 atoms in the primitive cell, and didn't keep that symmetry.", "Through its 8 O, Sm1 shares edges with 10 Sm and 2 Ru. Through their 7 O, Sm2 and Sm3 each share edges with 6 Sm and 2 Ru, and corners with 3 Sm and 2 Ru. Through its 6 O, Ru shares edges with 6 Sm, and corners with 4 Sm and 2 Ru (Ru–O–Ru 140 to 145°).", "Another structure of this formula, one from the Materials Project in space group Pna2_1, lies 4 meV per atom below the crystal, which counts as a tie, and has nearly the same volume.", "The pattern of the opposed spins is in doubt, since the order that was lowest in rougher runs seems to lack a change of structure by which the ground state gained. In rougher runs, whose k-points may differ, another magnetic order lies only 1.8 meV per Ru above the one that is given, and has a gap in r²SCAN that is about 0.3 eV narrower.", "Without a U, the gap in r²SCAN of a compound with moments on an open d shell can be several times too narrow."]}, "run_times": {"relaxation_and_ground_state": ["The learned potential PET-OMat, first guess at the structure, which DFT may not use (22 atoms): 11 s on 4 vCPUs (AMD EPYC).", "Our DFT code, r²SCAN single point, 5 runs (22 atoms): from 11 s (48 k-points, light settings) to 23 s (64 k-points, spin-polarised, light settings) on 4 vCPUs (AMD EPYC), summing to 81 s.", "Our DFT code, r²SCAN single point, 17 runs (spin-polarised): from 10 s (22 atoms, 48 k-points, light settings) to 1.8 min (44 atoms, 96 k-points) on 16 vCPUs (AMD EPYC), summing to 11 min.", "Our DFT code, r²SCAN relaxation, 5 runs (spin-polarised): from 16 s (22 atoms, 60 k-points, 5 steps) to 1.8 min (44 atoms, 24 k-points, 8 steps) on 16 vCPUs (AMD EPYC), summing to 5.3 min.", "Our DFT code, r²SCAN single point with band energies, 2 runs (44 atoms, 96 k-points, spin-polarised): 3.0 min (bands at 57 k-points) and 3.3 min (bands at 70 k-points) on 16 vCPUs (AMD EPYC).", "Together these used 6.0 vCPU-hours."]}}